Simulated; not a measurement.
{"film": "amorphous In–Ga–Zn oxide (In:Ga:Zn = 2:2:1)", "defect": "one Cl in place of an O", "series": "Cl atoms in place of O in amorphous In–Ga–Zn oxide (In:Ga:Zn = 2:2:1), from site to site", "method": "Plane-wave PAW DFT in our DFT code, at the one k-point (¼, ¼, ¼) and at the film's own fixed lattice. r²SCAN found the structures, with the middle of a smooth cutoff at 330 eV in the searches and then at 540 eV. HSE06, DD-PBE0 and HISS are single points at those structures, at 510 eV. DD-PBE0 has 1/ε∞ = 0.278 of exact exchange, by the film's calculated ε∞, and HISS is a double range-separated hybrid. An even number of electrons was relaxed without spin, and then tested for a lower magnetic state in r²SCAN, but not in the hybrids. \"HSE06, relaxed\" is no single point, but has each structure converged again in HSE06. At each charge DFT relaxed starting structures about the site. Where a first round of those gave a form of the wanted sort, with an even number of electrons, a learned potential proposed more. The lowest form of that sort was taken, which needn't be the lowest in the cell. Where hops were searched, it then settled, step by step, into any lower minimum that it reaches with its charge kept, either over less than 0.2 eV or, if that minimum is no hop away, by a way no higher than its lowest hop. The film wasn't annealed about it. At +1 it's the ion Cl⁻ at the chosen O's site, or within 2.5 Å of it. At −1, r²SCAN searched for a form that traps two further electrons on metals, of which one lies within 4.2 Å of that site or of the ion. Where there is none, or the level (+1/−1) lies over the conduction edge, it's a shallow donor as far as this search shows, and any such trap is at most metastable. Its starts had the ion at or beside its site, so that form and level are for an ion that has had no time to diffuse away. Parting into a neutral vacancy and a distant ion is often lower, and is estimated apart, where both were calculated. That adds the vacancy's formation energy to that of the added ion that is its cell's lowest in r²SCAN, with no interaction or barrier. Charge 0 wasn't searched, since all three traps of one electron that we tested gave it to the band in a larger cell. A formation energy has the Fermi level at the same method's conduction edge, counts Cl from ½Cl₂ and O from ½O₂ at rest, and has Kumagai and Oba's correction for a charge's images. A level (q/q′) is the Fermi level at which those charges' lowest forms tie. Unless they say otherwise, levels are counted from the same method's conduction edge in the perfect cell, with its atoms at rest, so a positive one is in the band. The valence edge is that cell's highest filled level, and a level under it means that the holes would rather be in the band. Two charges' forms may lie at different places, and what is calculated from both then includes the energy of that move. The edges are from a 2×2×2 mesh through Γ. Electrons that spread over more than a quarter of the atoms are the band's, and give no value. Atoms' charges and spins, lengths and harmonic wavenumbers are r²SCAN's, the last with all but the defect's own atoms held. A free energy adds the ideal gases, those atoms' modes and an O₂'s spin states, less the chosen O's three modes for each O of the film that those atoms include or replace, and no other change in the film's vibrations or edges. To see whether the glass itself had relaxed, each of r²SCAN's forms was undone and relaxed, which can miss a gain. A form one hop away wasn't, and may include one. It's the end of a hop that was recorded, and others may end lower. In, Ga and Zn count as bonded to O, F or N within 2.65, 2.35 and 2.5 Å, and to Cl within 0.35 more. Two anions are bonded within 2.1 Å, or 2.3 with Cl. A metal's count of O leaves out an added O₂. Its bond to O is broken or made if it passes that length by 0.15 Å on both sides. Coordinates are in Å from the middle of the defect's anions, or from the O that has most of a lone hole, as are a form's distances to the chosen site and to other forms. The film's change leaves out any atom that is added or taken out, with its bonds.", "film's_making": "The film is modelled by 8 cubic, periodic and stoichiometric cells of 168 atoms, with no surface and no hydrogen of their own. A learned potential cooled each from a melt, at 10 K/ps from 1,900 to 700 K, at no pressure. r²SCAN relaxed the cells to zero pressure, though a cube keeps a shear stress of about 1 GPa, and aged them: it put a vacancy (neutral, and +2) or a proton at each O, or a hydride beside each metal atom, relaxed, undid that and relaxed again, and kept any form that was over 0.04 eV lower with no O–O or metal–metal bond. A wider search can still find lower ones. A sputtered or ALD film isn't made so, and its structure may differ.", "known_errors": "At 30 sites of ten such defects in three compositions, r²SCAN's search was repeated with up to twice the starts and other random shakes. Of their 55 forms, 51 kept their energy within 0.05 eV. The other four differed by 0.3 to 0.5 eV (20 to 35% of r²SCAN's mean gap), two each way, so a search can miss a lower form. The two that fell were among the five traps beside F or Cl, so the level (+1/−1) may well be too high, there by 0.15 eV. In cells four times as large, relaxed again in r²SCAN at the lower cutoff and with no new search, 55 formation energies moved by 0.13 eV, and 39 levels by 0.12 (root mean squares; both about 9% of that gap). Those of charged added O, of two holes and of two trapped electrons moved by up to 0.5. At the same structures, 16 r²SCAN levels differed in VASP by 0.04 eV, and 47 formation energies by 0.08 (root mean squares; 3 and 6% of that gap). At 15 sites this defect's formation energy at +1 was higher there, by 0.13 eV (9%) on average, for a reason that we haven't traced. From each method's conduction edge, 27 two-electron levels of added O, and of N, F or Cl in an O's place, lay on average 0.60 eV higher in r²SCAN than in the RPA with G₀W₀'s edge, and 0.42 higher in HSE06 (20 and 14% of G₀W₀'s gap). DD-PBE0's and HISS's differed from the RPA's by 2 and 4% of it (root mean squares).", "lab_check": "No energy or level of this defect in an amorphous film was compared with a measurement, so those and their trends with composition are unchecked. In crystals, the enthalpies of making ZnCl₂, GaCl₃ and InCl₃ from their metals' oxides and Cl₂, with O₂ given off, were compared with measured ones, at 298 K and with r²SCAN's harmonic modes. HSE06's were 0.06 eV off for each Cl (a root mean square; 25% of these small enthalpies), within our bar of 0.2 eV, r²SCAN's 28%, DD-PBE0's 24% and HISS's 9%. HSE06's changes between metals were off by 12% of the measured changes, within our bar of 50%. None has dispersion, which would lower these open crystals, so errors may cancel there. HSE06's gap of amorphous InGaZnO₄ is 21% under measured ones, and DD-PBE0's and HISS's are 8 to 9% over.", "cell": {"atoms": "In28 Ga28 Zn14 O98", "side_Å": 12.92, "film's_density_g/cm³": 5.88}, "site": "cell 1, site 134 (In3Zn), an O that was chosen at random, apart from its cell's others", "that_O_in_the_perfect_film": {"its_metals_(and_how_many_O_each_has)": "Zn at 1.91 Å (4 O), In at 2.14 Å (6 O), In at 2.18 Å (5 O), In at 2.25 Å (6 O)", "Bader_charge_e": -1.29, "electron's_potential_energy_over_the_mean_at_O_eV": 0.37, "atoms_within_3.5_Å_of_it_xyz": "O 0.00 0.00 0.00; Zn 1.38 0.13 1.32; In -0.10 -2.13 -0.15; In -1.81 1.13 0.44; In 0.76 1.72 -1.22; O -2.40 -0.54 -0.75; O 2.54 0.94 -0.04; O 0.98 -1.89 1.89; O -0.52 2.89 0.03; O 1.40 0.19 -2.59; O 1.93 -2.00 -1.05; O -1.45 1.16 2.41; O -1.25 1.77 -2.18; In -1.70 -0.21 -2.70; O -0.70 -2.18 -2.27; Zn 3.00 -0.40 -1.49"}, "cell's_gap_eV": {"r²SCAN": 1.49, "HSE06": 2.59, "DD-PBE0": 3.56, "HISS": 3.53, "HSE06, relaxed": 2.65}, "calculated_static_permittivity_in_the_correction": 12.5, "charges": [{"charge": "+1", "starting_structures": "35", "it_is": "a chloride ion", "its_anions": [{"atom": "Cl", "its_metals_(and_how_many_O_each_has)": "Zn at 2.65 Å (3 O), In at 2.71 Å (4 O), In at 2.96 Å (5 O), In at 2.99 Å (5 O)", "Bader_charge_e": -0.69}], "from_the_chosen_site_Å": 1.14, "film's_change": {"furthest_move": "O by 1.88 Å", "move_over_0.5_Å": "9 O, 5 In and 2 Ga", "bonds_broken": "4 In–O, 2 Ga–O and 1 Zn–O", "bonds_made": "6 In–O, 2 Ga–O and 1 Zn–O"}, "atoms_within_3.5_Å_xyz": "Cl 0.00 0.00 0.00; Zn 2.29 0.25 1.31; In -2.66 -0.41 -0.29; In -1.00 2.58 1.05; In 0.67 -2.87 -0.50; O 0.29 -1.88 -2.33; O -0.25 1.56 2.61; In 1.72 2.14 -1.35; O -0.45 -2.93 1.25; O 0.78 3.13 0.17; O 2.06 -1.58 1.94; O -2.46 0.79 -1.97; O -2.86 0.94 1.45; O 2.74 -1.86 -1.03", "its_own_atoms'_wavenumbers_cm⁻¹": [176, 162, 133], "formation_energy_eV": {"r²SCAN": 1.22, "HSE06": 1.55, "DD-PBE0": 1.95, "HISS": 2.03, "HSE06, relaxed": 1.58}, "of_which_the_images'_correction_in_r²SCAN_eV": 0.08, "to_add_for_a_free_energy_eV": {"against": "1 bar of Cl₂ and 0.2 bar of O₂"}}, {"charge": "−1", "starting_structures": "51, of which 40 shared their charge with a band, or had no bond to hold it", "it_is": "a chloride ion, with two electrons trapped near it", "its_anions": [{"atom": "Cl", "its_metals_(and_how_many_O_each_has)": "Zn at 2.35 Å (3 O), In at 2.59 Å (5 O), In at 2.75 Å (5 O)", "Bader_charge_e": -0.69}], "trapped_electrons": {"of_the_highest_filled_level": "In with 3 O has 28% (and gains 0.81 e), In with 4 O has 10% (and gains 0.29 e)", "closest_of_those_metals": "In–In at 3.08 Å, against 3.80 in the perfect film"}, "from_the_chosen_site_Å": 0.61, "film's_change": {"furthest_move": "O by 3.20 Å", "move_over_0.5_Å": "4 O, 3 In and 1 Zn", "bonds_broken": "2 In–O", "bonds_made": "2 In–O and 1 Zn–O"}, "atoms_within_3.5_Å_xyz": "Cl 0.00 0.00 0.00; Zn 2.03 0.13 1.18; In 0.58 -2.50 -0.37; In 1.35 1.93 -1.42; O -0.85 1.50 2.36; O 1.60 -1.84 1.64; In -1.31 2.66 0.81; O 0.55 3.06 0.10; O -0.62 2.06 -2.30; O -0.08 -2.10 -2.36; O 3.03 0.97 -0.21; In -3.01 -0.97 -0.43; In -1.50 0.11 -2.88; O -0.88 -2.98 1.03; O 1.94 0.31 -2.70; Ga -0.05 -2.35 2.55; O 2.56 -2.01 -1.21", "its_own_atoms'_wavenumbers_cm⁻¹": [243, 230, 166], "trapped_electrons'_Kohn–Sham_level_from_the_conduction_edge_eV": {"r²SCAN": -0.3, "HSE06": -0.86, "DD-PBE0": -1.71, "HISS": -1.34, "HSE06, relaxed": -0.98}, "formation_energy_eV": {"r²SCAN": 3.64, "HSE06": 3.55, "DD-PBE0": 3.17, "HISS": 3.5, "HSE06, relaxed": 3.51}, "of_which_the_images'_correction_in_r²SCAN_eV": 0.07, "to_add_for_a_free_energy_eV": {"against": "1 bar of Cl₂ and 0.2 bar of O₂"}}], "between_the_charges'_forms_in_r²SCAN_Å": {"+1 and −1": 0.6}, "levels_from_the_conduction_edge_eV": {"(+1/−1)": {"r²SCAN": 1.21, "HSE06": 1.0, "DD-PBE0": 0.61, "HISS": 0.74, "HSE06, relaxed": 0.97}}, "stablest_of_these_charges_at_the_conduction_edge,_before_any_hop": {"r²SCAN": "+1", "HSE06": "+1", "DD-PBE0": "+1", "HISS": "+1", "HSE06, relaxed": "+1"}, "those_methods_agree_on_it": true, "notes": ["At charge +1, this is the form into which it settled while its hops were searched, 0.47 eV under the first search's lowest in r²SCAN. ", "At charge +1, the film doesn't go back once the defect is undone, but in r²SCAN stays 1.19 eV over where it began.", "At charge −1, in r²SCAN, the highest filled level lies over the conduction edge or within 0.3 eV of it, so in a larger cell the band may take its electrons.", "In r²SCAN, HSE06, DD-PBE0, HISS and relaxed HSE06 it's a shallow donor here, unless the ion can leave its site behind, and this form at −1 is at most metastable."], "note_on_the_runs": "A run of rough relaxations has up to four, with the time of all and the steps of the longest.", "run_times": ["rough r²SCAN relaxations of a search, in our DFT code, 55 runs (168 atoms): 88 to 3,009 s each on 4 vCPUs (AMD EPYC, Intel Xeon).", "relaxations with a learned potential, and not DFT (168 atoms): 8 s on one shared H100.", "r²SCAN relaxation and single point, in our DFT code, 4 runs (168 atoms): 317 to 694 s each on 8 vCPUs (AMD EPYC 9755, Intel Xeon).", "single points in HSE06, DD-PBE0, HISS, with the search for lower states, in our DFT code, 3 runs (168 atoms): 39 to 54 s each on one H100.", "HSE06 relaxation and single point, in our DFT code, 3 runs (168 atoms): 23 to 27 s each on one H100.", "r²SCAN force constants by finite differences, in our DFT code, 4 runs (168 atoms): 181 to 265 s each on 8 vCPUs (AMD EPYC, AMD EPYC 9755).", "the molecule Cl₂ in each method, with its modes, in our DFT code (2 atoms): 482 s on 8 vCPUs (Intel Xeon).", "the molecule O₂ in each method, in our DFT code (2 atoms): 53 s on one H100.", "rough r²SCAN relaxations of a search, in our DFT code (168 atoms): 8 s on one H200.", "r²SCAN relaxation and single point, in our DFT code (168 atoms): 14 s on one H100.", "single points in HSE06, DD-PBE0, HISS, with the search for lower states, in our DFT code (168 atoms): 48 s on one H200.", "HSE06 relaxation and single point, in our DFT code (168 atoms): 25 s on one H200.", "single points in r²SCAN, HSE06, DD-PBE0, HISS, with the search for lower states, in our DFT code (168 atoms): 119 s on one H200.", "single points in HSE06, with the search for lower states, in our DFT code (168 atoms): 37 s on one H200."]}